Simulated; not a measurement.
{"formula": "Nb3V8Pt", "space_group": "R3m", "property": "Bader charges", "method": {"name": "r²SCAN, with Bader's analysis of the density", "program": "our DFT code", "known_error": "In our tests on over 100 crystals, our DFT code's and VASP's mean charges of an element differed by 0.01 e in the median, and by about 0.3 e at most, in perchlorates, where our DFT code's match a calculation with all the electrons."}, "notes": ["Sites are numbered by element in the order of the structure's list, and are given only where an element's atoms differ by 0.05 e or more.", "A Bader charge is not an oxidation state: in a salt it's usually smaller, and in an alloy it also counts how the atoms share the space.", "Our own script averages the atoms' charges, and gives any maximum of the density on a bond between two like atoms of a non-metal or metalloid to those atoms.", "Electrons between the atoms, as in an electride, count as an atom's unless the density has a maximum there.", "The values leave out spin–orbit coupling."], "values": {"mean_charges_e": {"Nb": 0.53, "V": 0.03, "Pt": -1.86}, "charges_of_unlike_sites_e": {"V1": 0.12, "V2": -0.08, "V3": -0.02, "V4": 0.09}, "mean_basin_volumes_Å3": {"Nb": 16.5, "V": 13.0, "Pt": 23.5}}, "structure": {"cell": {"a": 5.021, "c": 24.265}, "sites": [["Nb", "3a", 0, 0, 0], ["Nb", "3a", 0, 0, 0.1242], ["Nb", "3a", 0, 0, 0.4987], ["V", "3a", 0, 0, 0.312], ["V", "3a", 0, 0, 0.8127], ["V", "9b", 0.1657, 0.8343, 0.3939], ["V", "9b", 0.1667, 0.8333, 0.8966], ["Pt", "3a", 0, 0, 0.623]], "relaxed_in": "r²SCAN", "starting_structure": "a calculated one from the Alexandria database"}, "ground_state": {"method": "r²SCAN", "program": "our DFT code", "energy_above_hull_meV_per_atom": 92, "magnetic_order": "none"}, "run_times": {"this_property": ["Our DFT code, r²SCAN single point with Bader charges (12 atoms, 500 k-points): 98 s on 4 vCPUs (Intel Xeon)."]}}